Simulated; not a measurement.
{"property": "hyperfine couplings of a paramagnetic defect, as ESR and ENDOR would see them", "host": "wurtzite GaN", "formula": "GaN", "defect": "F on a site of N next to In on a site of Ga", "symbol": "F_N–In_Ga", "charge": 1, "spin_S": "1/2", "method": "Every coupling is calculated by DFT, and not measured, in the plane-wave PAW program VASP 6.6.1 (a patched build), with the tensors as in Szász, Hornos, Marsman and Gali (Phys. Rev. B 88, 075202). Each is under its method's name: the screened hybrid HSE06; DD-PBE0, an unscreened hybrid with a share of 1/ε∞ = 0.184 of exact exchange (with ε∞ from r²SCAN in our DFT code); the meta-GGA r²SCAN; or the GGA PBEsol. With less exact exchange a trapped carrier tends to spread further. The cell has 156 sites, on r²SCAN's lattice from our DFT code, with one mean-value k-point, a cutoff of 405 eV and the PAW files F, Ga_d_GW, In_d and N. The starting structure and the spin came from an earlier search over sites, shapes and spins, in r²SCAN and HSE06 in our DFT code. HSE06 relaxed it at that spin, aiming at forces under 0.05 eV/Å. Each method was then made self-consistent at that one structure and spin, from HSE06's orbitals. To show the one k-point's error, which is probably smaller in the hybrids, PBEsol was also run on a 2×2×2 Monkhorst–Pack mesh. The contact term includes VASP's perturbative term for the core's polarisation at F and N, which VASP finds with a GGA's potential in every method. It leaves out the frozen core's polarisation at Ga and In. The calculation is scalar-relativistic, with no spin–orbit coupling, and so has no g shift and no orbital term. It has no vibrations either. Nuclear spins, moments and abundances are from EasySpin's table, after Stone (IAEA INDC(NDS)-0658 and 0650).", "lab_check": "For nuclei other than transition-metal guests' own, the method passed its check against 73 measured couplings of 45 centres: HSE06's median error in a coupling's size was 7%, with 65 within 30%. DD-PBE0's was 7%, r²SCAN's 10% and PBEsol's 19%. HSE06's median error in 16 measured quadrupole couplings' sizes was 8%, and 58 of 71 centres had the point group of their source's model. Signs weren't checked, and many of the measured values were read from abstracts or from others' tables. Another 8 measured centres have no finished calculation.", "known_error": "In tests in HSE06 on a few centres, the largest coupling of the atom with the most spin changed by up to 7% in a cell twice as large (5 centres, in SiC, AlN, Si₃N₄ and HfO₂), by up to 3% with a higher cutoff and finer grids (9 centres), and by under 1% when relaxed further (10). In the first two of those tests, weaker couplings changed by up to 11% and 6%. All of those were at the Γ point. For five more centres in smaller cells of InGaZnO₄, In₂O₃ and ZnO, three of them at a mean-value point, the higher cutoff and finer grids changed none by over 4%. In narrower gaps the spin reaches further, and the errors are larger: for Se⁺ in Si, in PBEsol, 512 sites on a mesh changed the nearest Si's coupling by about 20%, and a weaker one by over a factor of two. Each PAW file was tested on a few small radicals or free ions, against all-electron X2C in PySCF in the same functional, with the coupling's operator by our own code. Each isotope below has VASP's error in a for the worst test with s-like spin, and for the worst with pure p or d spin, whose a comes from polarisation alone, where there was such a test. Those errors are percentages of the all-electron HSE06 value, and a positive one lies on the side away from zero. With p or d spin, much of r²SCAN's and PBEsol's difference from HSE06 in a is this error in the core's treatment, so b and the atoms' spins compare the functionals more fairly. The field gradients weren't tested in that way. Quadrupole couplings of B, Zn, Ga, Ge and In may be somewhat off. Searching 61 defects again, with three times the random moves, found a lower state at 7 of their 183 stable charges (4%).", "definitions": "Couplings are for H = S·A·I, with the state's whole spin S, and include the sign of the isotope's magnetic moment. The isotropic part a is the contact term. The axial part b is half of the dipolar principal value of largest size, so an axial tensor has a + 2b along its axis and a − b across it. At g = 2, 28.0 MHz splits a line by 1 mT. Vzz is the electric field gradient's principal value of largest size, and η is |Vxx − Vyy|/|Vzz|. In the methods other than HSE06, b and Vzz are from the principal values whose axes lie nearest to HSE06's. An atom's spin is the net spin, in electrons, of all the space that is nearer to it than to any other atom, so a vacancy's is shared among its neighbours. The parts by angular momentum are those within its PAW sphere, which misses much of a diffuse orbital and can take in some of a neighbour's. Places are in Å from the defect's middle. They and the axes are in the Cartesian frame of the primitive cell below. A small v is a vacancy.", "notes": ["In the search this charge was never the lowest, at any Fermi level in the gap, so it would be seen only out of equilibrium, as after light or irradiation."], "structure_in_HSE06": {"in_words": "One F lies 0.66 Å from a 4-fold site of N, with 3 Ga at 2.06 to 2.10 Å and 1 In at 2.56 Å. One In lies on a 4-fold site of Ga, with 3 N at 2.12 Å and 1 F at 2.56 Å. Those two atoms are 2.56 Å apart.", "atoms_as_element_x_y_z_spin": ["F -0.01 1.19 -0.47 0.14", "In 0.01 -1.19 0.47 0.32", "Ga 0.00 0.62 -2.45 0.02", "Ga -1.78 1.64 0.53 0.04", "Ga 1.78 1.63 0.53 0.04", "N 1.71 -2.23 -0.23 0.06", "N -1.71 -2.23 -0.23 0.06", "N 0.00 -1.26 2.59 0.08"]}, "spin_on_all_atoms_by_element": {"HSE06": {"F": 0.14, "Ga": 0.16, "In": 0.32, "N": 0.38}, "DD-PBE0": {"F": 0.14, "Ga": 0.16, "In": 0.31, "N": 0.39}, "r²SCAN": {"F": 0.13, "Ga": 0.15, "In": 0.31, "N": 0.41}, "PBEsol": {"F": 0.13, "Ga": 0.18, "In": 0.27, "N": 0.42}, "PBEsol on the mesh": {"F": 0.13, "Ga": 0.18, "In": 0.27, "N": 0.42}}, "isotopes": {"¹¹⁵In": {"I": "9/2", "γ/2π_MHz/T": 9.386, "Q_barn": 0.77, "natural_abundance_percent": 95.71, "tests_on_radicals": {"with s-like spin": {"all_electron_a_in_HSE06_MHz": 3007, "VASP's_error_percent": {"HSE06": -3, "r²SCAN": 0, "PBEsol": 1}}, "with pure p spin": {"all_electron_a_in_HSE06_MHz": -489, "VASP's_error_percent": {"HSE06": -3, "r²SCAN": 2, "PBEsol": -2}}, "VASP's_error_in_b_in_HSE06_percent": 0}}, "¹⁹F": {"I": "1/2", "γ/2π_MHz/T": 40.078, "natural_abundance_percent": 100.0, "tests_on_radicals": {"with s-like spin": {"all_electron_a_in_HSE06_MHz": 999, "VASP's_error_percent": {"HSE06": -1, "r²SCAN": 7, "PBEsol": 0}}, "with pure p spin": {"all_electron_a_in_HSE06_MHz": 153, "VASP's_error_percent": {"HSE06": 32, "r²SCAN": 205, "PBEsol": 59}}, "VASP's_error_in_b_in_HSE06_percent": 1}}, "⁶⁹Ga": {"I": "3/2", "γ/2π_MHz/T": 10.248, "Q_barn": 0.171, "natural_abundance_percent": 60.108, "tests_on_radicals": {"with s-like spin": {"all_electron_a_in_HSE06_MHz": 1783, "VASP's_error_percent": {"HSE06": -1, "r²SCAN": -3, "PBEsol": 0}}, "with pure p spin": {"all_electron_a_in_HSE06_MHz": -310, "VASP's_error_percent": {"HSE06": 22, "r²SCAN": 31, "PBEsol": 5}}, "VASP's_error_in_b_in_HSE06_percent": -2}}, "¹⁴N": {"I": "1", "γ/2π_MHz/T": 3.078, "Q_barn": 0.02044, "natural_abundance_percent": 99.632, "tests_on_radicals": {"with s-like spin": {"all_electron_a_in_HSE06_MHz": 127, "VASP's_error_percent": {"HSE06": 2, "r²SCAN": 13, "PBEsol": 5}}, "with pure p spin": {"all_electron_a_in_HSE06_MHz": 26.2, "VASP's_error_percent": {"HSE06": 6, "r²SCAN": 67, "PBEsol": 22}}, "VASP's_error_in_b_in_HSE06_percent": 3}}}, "about_the_shells": "No symmetry was imposed on the runs. The approximate point group has those of the crystal's operations that keep the nearby atoms within 0.07 Å (0.2 Å in a flexible network, if its bonds match), and the main spins and their couplings within 15%, in HSE06 or on a mesh if one was run. Spins and tensors are averaged over it, since the supercell and its k-point often have less symmetry than the defect. Where they split like nuclei by more than that, the group found is too low. A shell is the nuclei of one element that lie about as far from the defect's middle and whose principal values match within about 5% of the largest, by symmetry or by chance. Its values are their mean, and its place, neighbours and axis are those of one of them. Only the defect's own atoms, those with the most spin and the most strongly coupled are given, and none that lies nearly as close to the defect's image in the next cell. The values are for one frozen structure, whose spin can be gathered on fewer atoms than ESR finds. A real centre that hops or tunnels between like distortions shows their average, and one on another of the host's sites may differ.", "approximate_point_group": "Cs", "shells": [{"nucleus": "¹¹⁵In", "count": 1, "role": "the defect's own and the one with the most spin in HSE06", "place_Å": "0.01 -1.19 0.47", "neighbours": "3 N at 2.12 Å", "spin_on_each_atom": {"HSE06": 0.322, "DD-PBE0": 0.31, "r²SCAN": 0.311, "PBEsol": 0.272, "PBEsol on the mesh": 0.272}, "spin_in_its_sphere_in_HSE06": {"s": 0.118, "p": 0.114, "d": -0.001}, "isotropic_a_MHz": {"HSE06": 3427, "DD-PBE0": 3306, "r²SCAN": 3544, "PBEsol": 2963, "PBEsol on the mesh": 2951}, "axial_b_MHz": {"HSE06": 122, "DD-PBE0": 117, "r²SCAN": 115, "PBEsol": 102, "PBEsol on the mesh": 102}, "principal_values_in_HSE06_MHz": [3670, 3308, 3304], "axis_of_b_in_HSE06": "0.00 0.97 -0.26", "quadrupole_coupling_eQVzz/h_MHz": {"HSE06": 227, "DD-PBE0": 236, "r²SCAN": 229, "PBEsol": 269, "PBEsol on the mesh": 268}, "η_in_HSE06": 0.01}, {"nucleus": "¹⁹F", "count": 1, "role": "the defect's own", "place_Å": "-0.01 1.19 -0.47", "from_the_nearest_atom_with_the_most_spin_Å": 2.56, "neighbours": "3 Ga at 2.06 to 2.10 Å", "spin_on_each_atom": {"HSE06": 0.141, "DD-PBE0": 0.139, "r²SCAN": 0.134, "PBEsol": 0.131, "PBEsol on the mesh": 0.132}, "spin_in_its_sphere_in_HSE06": {"s": 0.016, "p": 0.04}, "isotropic_a_MHz": {"HSE06": 1586, "DD-PBE0": 1566, "r²SCAN": 1478, "PBEsol": 1470, "PBEsol on the mesh": 1478}, "core's_part_of_a_in_HSE06_MHz": -38.1, "axial_b_MHz": {"HSE06": 110, "DD-PBE0": 109, "r²SCAN": 108, "PBEsol": 99.8, "PBEsol on the mesh": 99.4}, "principal_values_in_HSE06_MHz": [1806, 1478, 1475], "axis_of_b_in_HSE06": "0.00 0.87 -0.50"}, {"nucleus": "⁶⁹Ga", "count": 2, "place_Å": "1.78 1.63 0.53", "from_the_nearest_atom_with_the_most_spin_Å": 3.33, "neighbours": "3 N at 1.90 to 1.91 Å and 1 F at 2.10 Å", "spin_on_each_atom": {"HSE06": 0.044, "DD-PBE0": 0.044, "r²SCAN": 0.041, "PBEsol": 0.043, "PBEsol on the mesh": 0.043}, "spin_in_its_sphere_in_HSE06": {"s": 0.003, "p": 0.015, "d": 0.002}, "isotropic_a_MHz": {"HSE06": 43.1, "DD-PBE0": 48.7, "r²SCAN": 60.9, "PBEsol": 69.4, "PBEsol on the mesh": 74.3}, "axial_b_MHz": {"HSE06": 10.8, "DD-PBE0": 11.0, "r²SCAN": 10.4, "PBEsol": 11.3, "PBEsol on the mesh": 11.1}, "principal_values_in_HSE06_MHz": [64.6, 32.6, 31.9], "axis_of_b_in_HSE06": "0.75 0.63 0.21", "quadrupole_coupling_eQVzz/h_MHz": {"HSE06": 77.4, "DD-PBE0": 76.8, "r²SCAN": 75.9, "PBEsol": 74.1, "PBEsol on the mesh": 74.1}, "η_in_HSE06": 0.05}, {"nucleus": "⁶⁹Ga", "count": 2, "place_Å": "1.62 -4.03 0.46", "from_the_nearest_atom_with_the_most_spin_Å": 3.26, "neighbours": "4 N at 1.93 to 1.95 Å", "spin_on_each_atom": {"HSE06": 0.005, "DD-PBE0": 0.006, "r²SCAN": 0.006, "PBEsol": 0.006, "PBEsol on the mesh": 0.006}, "spin_in_its_sphere_in_HSE06": {"s": 0.002, "p": 0.002, "d": 0.002}, "isotropic_a_MHz": {"HSE06": 32.4, "DD-PBE0": 33.7, "r²SCAN": 35.8, "PBEsol": 37.3, "PBEsol on the mesh": 40.3}, "axial_b_MHz": {"HSE06": 2.13, "DD-PBE0": 2.16, "r²SCAN": 2.23, "PBEsol": 2.13, "PBEsol on the mesh": 2.07}, "principal_values_in_HSE06_MHz": [36.7, 30.6, 30.0], "axis_of_b_in_HSE06": "0.33 0.82 -0.47", "quadrupole_coupling_eQVzz/h_MHz": {"HSE06": 3.76, "DD-PBE0": 3.71, "r²SCAN": 3.73, "PBEsol": 3.47, "PBEsol on the mesh": 3.46}, "η_in_HSE06": 0.98}, {"nucleus": "¹⁴N", "count": 1, "place_Å": "0.00 -1.26 2.59", "from_the_nearest_atom_with_the_most_spin_Å": 2.12, "neighbours": "3 Ga at 1.92 Å and 1 In at 2.12 Å", "spin_on_each_atom": {"HSE06": 0.083, "DD-PBE0": 0.082, "r²SCAN": 0.084, "PBEsol": 0.078, "PBEsol on the mesh": 0.079}, "spin_in_its_sphere_in_HSE06": {"s": 0.009, "p": 0.053}, "isotropic_a_MHz": {"HSE06": 26.8, "DD-PBE0": 26.0, "r²SCAN": 29.0, "PBEsol": 22.9, "PBEsol on the mesh": 22.7}, "core's_part_of_a_in_HSE06_MHz": -3.67, "axial_b_MHz": {"HSE06": 4.04, "DD-PBE0": 4.01, "r²SCAN": 4.13, "PBEsol": 3.64, "PBEsol on the mesh": 3.72}, "principal_values_in_HSE06_MHz": [34.8, 22.8, 22.6], "axis_of_b_in_HSE06": "0.00 -0.41 0.91", "quadrupole_coupling_eQVzz/h_MHz": {"HSE06": -0.28, "DD-PBE0": -0.28, "r²SCAN": -0.32, "PBEsol": -0.25, "PBEsol on the mesh": -0.26}, "η_in_HSE06": 0.86}, {"nucleus": "⁶⁹Ga", "count": 1, "place_Å": "0.01 -1.26 -4.76", "from_the_nearest_atom_with_the_most_spin_Å": 5.23, "neighbours": "4 N at 1.93 to 1.99 Å", "spin_on_each_atom": {"HSE06": 0.004, "DD-PBE0": 0.004, "r²SCAN": 0.004, "PBEsol": 0.004, "PBEsol on the mesh": 0.004}, "spin_in_its_sphere_in_HSE06": {"s": 0.001, "p": 0.002}, "isotropic_a_MHz": {"HSE06": 24.0, "DD-PBE0": 25.3, "r²SCAN": 27.7, "PBEsol": 30.8, "PBEsol on the mesh": 28.5}, "axial_b_MHz": {"HSE06": 1.54, "DD-PBE0": 1.59, "r²SCAN": 1.64, "PBEsol": 1.66, "PBEsol on the mesh": 1.65}, "principal_values_in_HSE06_MHz": [27.1, 22.5, 22.4], "axis_of_b_in_HSE06": "0.00 -0.17 0.99", "quadrupole_coupling_eQVzz/h_MHz": {"HSE06": 13.3, "DD-PBE0": 13.2, "r²SCAN": 13.2, "PBEsol": 12.8, "PBEsol on the mesh": 12.8}, "η_in_HSE06": 0.52}, {"nucleus": "¹⁴N", "count": 2, "place_Å": "-1.71 -2.23 -0.23", "from_the_nearest_atom_with_the_most_spin_Å": 2.12, "neighbours": "3 Ga at 1.92 to 1.93 Å and 1 In at 2.12 Å", "spin_on_each_atom": {"HSE06": 0.06, "DD-PBE0": 0.06, "r²SCAN": 0.061, "PBEsol": 0.06, "PBEsol on the mesh": 0.059}, "spin_in_its_sphere_in_HSE06": {"s": 0.006, "p": 0.038}, "isotropic_a_MHz": {"HSE06": 18.1, "DD-PBE0": 17.7, "r²SCAN": 19.4, "PBEsol": 16.1, "PBEsol on the mesh": 16.2}, "core's_part_of_a_in_HSE06_MHz": -2.65, "axial_b_MHz": {"HSE06": 2.96, "DD-PBE0": 2.98, "r²SCAN": 3.03, "PBEsol": 2.83, "PBEsol on the mesh": 2.75}, "principal_values_in_HSE06_MHz": [24.0, 15.2, 15.1], "axis_of_b_in_HSE06": "0.57 0.80 0.16", "quadrupole_coupling_eQVzz/h_MHz": {"HSE06": -0.23, "DD-PBE0": -0.24, "r²SCAN": -0.26, "PBEsol": -0.23, "PBEsol on the mesh": -0.23}, "η_in_HSE06": 0.48}, {"nucleus": "⁶⁹Ga", "count": 2, "place_Å": "4.81 1.52 0.46", "from_the_nearest_atom_with_the_most_spin_Å": 5.52, "neighbours": "4 N at 1.93 to 1.97 Å", "spin_on_each_atom": {"HSE06": 0.003, "DD-PBE0": 0.003, "r²SCAN": 0.003, "PBEsol": 0.003, "PBEsol on the mesh": 0.003}, "spin_in_its_sphere_in_HSE06": {"s": 0.001, "p": 0.001}, "isotropic_a_MHz": {"HSE06": 20.8, "DD-PBE0": 22.2, "r²SCAN": 23.8, "PBEsol": 26.8, "PBEsol on the mesh": 26.7}, "axial_b_MHz": {"HSE06": 1.11, "DD-PBE0": 1.14, "r²SCAN": 1.2, "PBEsol": 1.17, "PBEsol on the mesh": 1.16}, "principal_values_in_HSE06_MHz": [23.1, 19.8, 19.6], "axis_of_b_in_HSE06": "0.66 0.61 0.44", "quadrupole_coupling_eQVzz/h_MHz": {"HSE06": 8.59, "DD-PBE0": 8.53, "r²SCAN": 8.42, "PBEsol": 8.32, "PBEsol on the mesh": 8.29}, "η_in_HSE06": 0.79}], "agreement_between_methods": {"about": "Each is against HSE06. The overlap is 1 − Σ|s − s′|/Σ(|s| + |s′|) over all atoms, and is 1 where their spins are the same. The counts and the mean are over the shells above that have a principal value of 5 MHz or more in HSE06, and the mean is of the changes' sizes, in the principal value whose axis lies nearest to that of HSE06's largest.", "DD-PBE0": {"overlap_of_the_atoms'_spins": 0.99, "shells_with_the_same_sign_of_a": "8 of 8", "same_strongest_shell": true, "mean_change_in_the_largest_principal_value_percent": 4}, "r²SCAN": {"overlap_of_the_atoms'_spins": 0.97, "shells_with_the_same_sign_of_a": "8 of 8", "same_strongest_shell": true, "mean_change_in_the_largest_principal_value_percent": 11}, "PBEsol": {"overlap_of_the_atoms'_spins": 0.93, "shells_with_the_same_sign_of_a": "8 of 8", "same_strongest_shell": true, "mean_change_in_the_largest_principal_value_percent": 19}}, "host_crystal": {"space_group": "P6_3mc", "primitive_cell_Å": ["3.1839 0.0000 0.0000", "-1.5920 2.7574 0.0000", "0.0000 0.0000 5.1846"], "supercell_matrix": [[3, -1, 1], [-2, -3, 2], [1, -2, -2]], "nearest_image_Å": 12.6}, "run_times": ["a rough start in PBEsol or PBEsol+U, an HSE06 relaxation, and the couplings in HSE06 and then in the three other methods, and in PBEsol on a mesh, in VASP (156 atoms): 8,299 s on 32 vCPUs (Intel Xeon)."]}